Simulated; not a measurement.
{"formula": "MgPd5Al2", "space_group": "Pbam", "property": "relaxed structure and formation energy", "method": {"name": "r²SCAN", "program": "dft", "known_error": "On alloys and other crystals with few anions or none in our tests, it missed measured formation enthalpies by 0.05 eV per atom and volumes by 1.5% on average. Its competing phases and elements may have used any of our builds. Put on one zero, their energies agreed within 0.13 meV per atom in nine of ten, but about one magnetic run in fifty ended in another state."}, "notes": ["A learned potential took the relaxation's first steps, and DFT finished it. No distortion of lower symmetry was looked for, except any that an order of spins or orbitals brings, so the crystal may be unstable against one.", "The hull is built from a list of measured and predicted phases of these elements, in the same method. Most of those were relaxed by a learned potential and then loosely by DFT, which in a few left the potential's cell as it was.", "In our tests the cohesive energies of 22 transition metals missed by 0.4 eV per atom on average, and a compound carries its elements' errors in proportion.", "The states at the Fermi level are averaged over about 0.1 eV.", "A label such as Pd1 counts that element's sites, in the structure's order.", "The formation energy is relative to hcp Mg, fcc Pd (ferromagnetic in r²SCAN, unlike the real metal; the moments lower that metal by about 10 meV per Pd atom) and fcc Al.", "Our list of phases has no other structure of this formula, so none was compared."], "structure": {"cell": {"a": 5.401, "b": 10.6, "c": 4.079}, "sites": [["Mg", "2a", 0, 0, 0], ["Pd", "2c", 0, 0.5, 0], ["Pd", "4g", 0.0934, 0.2385, 0], ["Pd", "4h", 0.1977, 0.8869, 0.5], ["Al", "4h", 0.1738, 0.6395, 0.5]], "relaxed_in": "r²SCAN", "before_relaxation": {"source": "a calculated one from the Alexandria database", "space_group": "Pbam", "cell": {"a": 5.447, "b": 10.688, "c": 4.118}, "sites": [["Mg", "2a", 0, 0, 0], ["Pd", "2c", 0, 0.5, 0], ["Pd", "4g", 0.0944, 0.2389, 0], ["Pd", "4h", 0.1968, 0.8869, 0.5], ["Al", "4h", 0.1722, 0.6396, 0.5]]}}, "values": {"formation_energy_eV_per_atom": -0.761, "energy_above_hull_meV_per_atom": 47, "cohesive_energy_eV_per_atom": 4.44, "band_gap_eV": 0.0, "states_at_fermi_level_per_eV_per_atom": 0.22, "unenhanced_sommerfeld_coefficient_mJ_per_K2_per_mol_of_atoms": 0.52, "density_g_per_cm3": 8.68, "volume_Å3_per_atom": 14.59, "magnetic_order": "none", "dimensions_of_bonding": 3, "is_polar": false, "nearest_neighbours_Å": {"Mg–Pd": 2.58, "Pd–Al": 2.59}, "neighbours": {"Mg": "8 Pd (2 at 2.58, 4 at 2.60 and 2 at 2.70 Å) and 4 Al at 3.07 Å [distorted cuboctahedron]", "Pd1": "4 Al at 2.69 Å, 2 Mg at 2.70 Å and 6 Pd (2 at 2.82 and 4 at 2.87 Å) [cuboctahedron]", "Pd2": "1 Mg at 2.58 Å, 4 Al (2 at 2.62 and 2 at 2.81 Å) and 7 Pd at 2.71 to 2.90 Å [cuboctahedron]", "Pd3": "4 Al at 2.59 to 2.84 Å, 2 Mg at 2.60 Å and 6 Pd (2 at 2.81, 2 at 2.87 and 2 at 2.90 Å)", "Al": "10 Pd at 2.59 to 2.84 Å and 2 Mg at 3.07 Å"}, "shortest_distances_of_other_pairs_Å": {"Al–Al": 3.5}, "lowest_mixture_of_other_formulas": [{"formula": "Pd2Al", "space_group": "Pnma", "share_of_atoms": 0.5, "formation_energy_eV_per_atom": -0.828, "structure_is_from": "the Materials Project"}, {"formula": "Mg2Pd5Al", "space_group": "Pbam", "share_of_atoms": 0.333, "formation_energy_eV_per_atom": -0.762, "structure_is_from": "Alexandria"}, {"formula": "MgPd2Al", "space_group": "P4/mmm", "share_of_atoms": 0.167, "formation_energy_eV_per_atom": -0.838, "structure_is_from": "Alexandria"}], "energy_above_that_mixture_meV_per_atom": 47}, "notes_on_the_results": {"notes": ["No lower state came from starting with parallel spins.", "Its electrons could fill whole bands, but these overlap the next by at least 1.35 eV."]}, "run_times": {"relaxation_and_ground_state": ["The learned potential PET-MAD, first guess at the structure, which DFT may not use (16 atoms): 15 s on 4 vCPUs (Intel Xeon).", "r²SCAN single point, 2 runs (16 atoms): 27 s (140 k-points, light settings) and 30 s (48 k-points, spin-polarised) on 4 vCPUs (Intel Xeon).", "r²SCAN single point, 3 runs (16 atoms): from 7 s (140 k-points, spin-polarised, light settings) to 13 s (378 k-points) on 16 vCPUs, summing to 32 s.", "r²SCAN relaxation, 2 runs (16 atoms, 6 steps): 37 s (168 k-points) and 40 s (378 k-points) on 16 vCPUs.", "r²SCAN single point with band energies (16 atoms, 192 k-points, bands at 183 k-points): 26 s on 16 vCPUs (Intel Xeon).", "Together these used 41 vCPU-minutes."]}}